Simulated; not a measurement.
{"formula": "MgRh2Si", "space_group": "Fm-3m", "property": "Bader charges", "method": {"name": "r²SCAN, with Bader's analysis of the density", "program": "our DFT code", "known_error": "In our tests on over 100 crystals, our DFT code's and VASP's mean charges of an element differed by 0.01 e in the median, and by about 0.3 e at most, in perchlorates, where our DFT code's match a calculation with all the electrons."}, "notes": ["A Bader charge is not an oxidation state: in a salt it's usually smaller, and in an alloy it also counts how the atoms share the space.", "Our own script averages the atoms' charges, and gives any maximum of the density on a bond between two like atoms of a non-metal or metalloid to those atoms.", "Electrons between the atoms, as in an electride, count as an atom's unless the density has a maximum there."], "structure": {"cell": {"a": 5.951}, "sites": [["Mg", "4a", 0, 0, 0], ["Rh", "8c", 0.25, 0.25, 0.25], ["Si", "4b", 0.5, 0.5, 0.5]], "relaxed_in": "r²SCAN", "starting_structure": "a calculated one from the Materials Project"}, "values": {"mean_charges_e": {"Mg": 1.62, "Rh": -1.04, "Si": 0.46}, "mean_basin_volumes_Å3": {"Mg": 4.6, "Rh": 18.0, "Si": 12.1}}, "ground_state": {"method": "r²SCAN", "program": "our DFT code", "energy_above_hull_meV_per_atom": 0, "magnetic_order": "none"}, "run_times": {"this_property": ["Our DFT code, r²SCAN single point with Bader charges (4 atoms, 16×16×16 k-mesh): 9 s on 4 vCPUs (AMD EPYC)."]}}